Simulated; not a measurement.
{"formula": "ZrRhSn", "space_group": "P-62c", "property": "plasma frequency and Fermi velocity", "method": {"name": "r²SCAN", "program": "The DFT code and BoltzTraP2 26.3.1", "known_error": "In our tests on 28 metals, its plasma frequencies missed the measured ones by 13% in the median and were mostly too high, most of all in the magnets Fe and FeSn, at 1.7 and 2.6 times the measured."}, "notes": ["BoltzTraP2 interpolated the bands from 147 irreducible k-points. The sums over the Fermi surface are at 300 K, without spin–orbit coupling. The plasma frequency is Drude's, unscreened. All electrons are taken to have one mean free path λ, which isn't calculated. Correlations that make electrons heavier are left out."], "structure": {"cell": {"a": 7.352, "c": 7.299}, "sites": [["Zr", "6h", 0.0162, 0.4056, 0.25], ["Rh", "2b", 0, 0, 0.25], ["Rh", "4f", "1/3", "2/3", 0.5355], ["Sn", "6g", 0.7306, 0, 0]], "relaxed_in": "r²SCAN", "starting_structure": "a calculated one from the Materials Project"}, "values": {"plasma_frequency_eV": 1.98, "rms_fermi_velocity_1e5_m_per_s": 2.67, "resistivity_times_mean_free_path_1e-16_ohm_m2": 35.4, "lowest_plasma_frequency_eV": 1.04, "highest_plasma_frequency_eV": 3.09, "resistivity_times_mean_free_path_along_best_axis_1e-16_ohm_m2": 15.3, "resistivity_times_mean_free_path_along_worst_axis_1e-16_ohm_m2": 103}, "ground_state": {"method": "r²SCAN", "program": "dft", "energy_above_hull_meV_per_atom": 0, "magnetic_order": "none"}, "notes_on_the_results": {"notes": ["The plasma frequency is 1.04 eV in the ab plane and 3.09 along c, with a root mean square of 1.98.", "The resistivity times λ is 103 × 10⁻¹⁶ Ω m² in the ab plane and 15.3 along c, with a harmonic mean of 35.4."]}, "run_times": {"this_property": ["r²SCAN single point with band energies, 5 runs (18 atoms, 162 k-points): from 19 s (bands at 32 k-points) to 77 s (bands at 320 k-points) on 16 vCPUs (AMD EPYC), summing to 3.5 min.", "BoltzTraP2, band interpolation and Boltzmann transport, 3 runs (18 atoms, 7 bands): from 2 s (32 irreducible k-points) to 3 s (147 irreducible k-points) on 4 vCPUs (AMD EPYC), summing to 7 s.", "Together these used 56 vCPU-minutes."]}}